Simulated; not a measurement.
{"formula": "BaPdO2", "space_group": "Cmcm", "property": "large polarons", "method": {"name": "r²SCAN, by Fröhlich's model and Feynman's solution of it, from the band masses, the Born charges and the vibrations at Γ", "program": "dft", "known_error": "In our tests on six simple semiconductors and halides, the electrons' coupling lay within 20% of the value that follows from measurements in five (listed by Devreese, arXiv:cond-mat/0004497) and was half of it in CuCl (whose measured phonon we took from memory), and holes, edges of d or f bands and compounds of Pb, Bi or Po weren't tested."}, "notes": ["Masses are in electron masses, at the polar phonons' energy from each band edge, and α is the Fröhlich coupling. The model leaves out short-range forces, which can trap a carrier whatever its α.", "Here k is in the reciprocal vectors of the cell that is given.", "The remaining notes are on the crystal's structure and ground state.", "In our tests on compounds of Rh, Ir, Pd, Pt or Au with oxygen or a halogen, the gap in r²SCAN was typically 30 to 50% narrower than HSE06's, which may itself be too wide."], "caution": "The crystal's structure or ground state is in some doubt; see the notes after the results.", "structure": {"cell": {"a": 4.553, "b": 11.133, "c": 5.998}, "sites": [["Ba", "4c", 0, 0.1889, 0.25], ["Pd", "4c", 0, 0.4938, 0.25], ["O", "8f", 0, 0.376, 0.5103]], "relaxed_in": "r²SCAN", "starting_structure": "a calculated one, made by putting other elements into a structure from the Materials Project or the Crystallography Open Database and relaxing it with the learned potential PET-OMat"}, "values": {"electron_frohlich_coupling": 3.82, "electron_polaron_binding_meV": 153, "electron_polaron_mass_m_e": 6.1, "hole_frohlich_coupling": null, "hole_polaron_binding_meV": null, "hole_polaron_mass_m_e": null, "mean_longitudinal_polar_phonon_meV": 38}, "ground_state": {"method": "r²SCAN", "program": "dft", "energy_above_hull_meV_per_atom": 21, "magnetic_order": "none"}, "notes_on_the_results": {"notes": ["ε∞ is 4.48 and ε₀ is 9.77, and 1/ε∞ − 1/ε₀, as a mean over directions, is 0.122. The longitudinal polar modes that screen most lie between 17 and 76 meV. One mean stands for them only roughly.", "Electrons, at the zone-boundary point k = (0, 0, 0.5): the conductivity mass is 1.9, and α uses ⟨√m⟩² = 2.4, over 2 bands. Summed over the polar modes, α is 3.82, and with a mean phonon of 38 meV the length √(ħ/2mω) is 6.4 Å. The polaron is bound by 153 meV, and its mass is 6.1. With the band's anisotropy, the coupling adds to the polaron's mass, to first order, as α = 5.08 would in a round band. The bands' mixing, which is left out, would make the polaron heavier. By direction and band, the masses run from about 0.51 to 17 or more, so one mass stands for them only roughly.", "Holes, at a point near k = (0.4, 0, 0): the conductivity mass is 2.2, and α uses ⟨√m⟩² = 2.3. Summed over the polar modes, α is 3.72, and with a mean phonon of 38 meV the length √(ħ/2mω) is 6.6 Å. The polaron is bound by 149 meV, and its mass is 5.6. With the band's anisotropy, the coupling adds to the polaron's mass, to first order, as α = 4.15 would in a round band. By direction and band, the masses run from about 1.1 to 5.0 or more, so one mass stands for them only roughly. None of these numbers for the holes counts as a value, since in r²SCAN another valley at the zone-boundary point k = (0, 1, 0), or a flat stretch of the band, lies within 0.05 eV of their edge, and the model leaves that out.", "Each band within 0.12 eV of an edge is calculated out to 0.4 Å⁻¹ from it, and interpolated smoothly between the calculated directions. The conductivity mass is from the carriers' mean squared speed in those bands, by Boltzmann's weights. Their kT is set to two fifths of the phonons' energy, so that a parabolic band's current would be carried at that energy.", "For the coupling and the range of masses, a band is taken as a parabola in each direction, which understates α and the polaron's mass where it flattens further out. Where it doesn't reach the phonons' energy, the parabola is fitted where it comes nearest to that, and is rough. In the coupling, a split-off band counts by its Boltzmann factor at 300 K, or is left out if it's over 0.04 eV away and flat in some direction. A polaron's mass is the conductivity mass times the factor that Feynman's whole solution gives for the ellipsoid that best fits its band.", "The remaining notes are on the crystal's structure and ground state.", "The crystal lies 21 meV per atom above another structure of this formula, one from our own calculations in space group Pnma."]}, "run_times": {"this_property": ["r²SCAN DFPT Γ-point phonons, permittivity and Born charges with their ground state (8 atoms, 96 k-points, further k-points of its own for the field's response): 17 s on 16 vCPUs (AMD EPYC).", "r²SCAN single point with band energies, 5 runs (8 atoms, 72 k-points): from 6 s (bands at 4 k-points) to 15 s (bands at 98 k-points) on 4 vCPUs (AMD EPYC), summing to 49 s.", "r²SCAN single point with band energies (8 atoms, 72 k-points, bands at 169 k-points): 33 s on 4 vCPUs (Intel Xeon).", "Together these used 10 vCPU-minutes."]}}